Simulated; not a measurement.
{"formula": "Bi2MgMnO6", "space_group": "R3", "property": "band gap", "method": {"name": "HSE06, without phonons or spin–orbit coupling, but for the values that name the coupling", "program": "dft", "known_error": "In our tests on 44 magnetic insulators of 3d metals, HSE06 missed the measured gap, mostly an edge of absorption, by 0.7 eV on average, and was usually too wide."}, "notes": ["Whether the gap is direct is judged in the zone of the magnetic cell, which is twice as large as the crystal's primitive cell and folds its bands.", "Excitations within a partly filled d shell can absorb light far below this gap.", "That is with the moments along c, and is only an estimate, since a magnet's band edges may be other states in the two methods.", "The remaining notes are on the crystal's structure and ground state.", "r²SCAN+U can choose the wrong magnetic order, or give one to a crystal that really has none."], "values": {"band_gap_eV": 2.87, "gap_type": "indirect", "least_direct_gap_eV": 2.97, "band_gap_with_spin_orbit_eV": 2.79, "sizes_of_the_largest_moments_within_atomic_spheres_μB": {"Mn": 2.61}}, "structure": {"cell": {"a": 5.511, "c": 13.634}, "sites": [["Bi", "3a", 0, 0, 0], ["Bi", "3a", 0, 0, 0.4987], ["Mg", "3a", 0, 0, 0.225], ["Mn", "3a", 0, 0, 0.7172], ["O", "9b", 0.1075, 0.773, 0.789], ["O", "9b", 0.1162, 0.3635, 0.2947]], "relaxed_in": "r²SCAN+U (U = 1.7 eV on Mn)", "starting_structure": "a calculated one, made by putting other elements into a structure from the Materials Project or the Crystallography Open Database and relaxing it with the learned potential PET-OMat"}, "ground_state": {"method": "r²SCAN+U", "program": "dft", "energy_above_hull_meV_per_atom": 11, "band_gap_eV": 1.97, "band_gap_with_spin_orbit_eV": 1.89, "magnetic_order": "antiferromagnetic"}, "notes_on_the_results": {"notes": ["The gap with spin–orbit coupling is HSE06's, less the 0.08 eV that the coupling takes from the gap in r²SCAN+U on this structure."]}, "run_times": {"this_property": ["HSE06 single point with band energies (20 atoms, 32 k-points, bands at 1 k-point, spin-polarised): 88 s on 16 vCPUs (AMD EPYC)."]}}